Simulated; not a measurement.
{"formula": "K2AgPdF6", "space_group": "Fm-3m", "property": "optical response and colour of a metal", "method": {"name": "r²SCAN", "program": "dft", "known_error": "In our tests on 21 metals, its reflectance near 633 nm missed the measured one by 4 percentage points in the median, but by 19 to 28 in copper, TiN and AuAl₂, and in an earlier test by 38 in VN."}, "notes": ["The spectrum is that of independent particles, without local fields or spin–orbit coupling. The free electrons' damping isn't calculated, but taken as 0.1 eV. The transitions between bands are smeared by 0.1 eV, and their lifetimes, which would smooth peaks and dips, are left out.", "A reflectance is a flat surface's at normal incidence, and the colour is that of its mirror reflection in daylight. They and ε are means over polarisations. The film is free-standing and has that mean ε, and the sunlight is AM1.5G. The sphere is far smaller than the wavelength, and a value for a range is a mean over photon energy. The dip is the lowest clear local minimum from 390 to 750 nm, and its place is only rough.", "These are the figures of the magnetic order that is given, and can change much with that order. The plasma energy and colour can be far off if the moments are false.", "The lowest plasmon is taken as the first energy at which ε₁ rises through zero with an ε₂ under 2, or under 5 if that zero is sharp. The strongest peak of energy loss can lie far higher.", "The remaining notes are on the crystal's structure and ground state.", "Without a U, r²SCAN can turn an insulating oxide or halide with moments into a metal.", "r²SCAN can give a metal moments that are too large, or that the real one lacks, and can choose the wrong order."], "caution": "The crystal's structure or ground state is in some doubt; see the notes after the results.", "structure": {"cell": {"a": 8.601}, "sites": [["K", "8c", 0.25, 0.25, 0.25], ["Ag", "4a", 0, 0, 0], ["Pd", "4b", 0.5, 0.5, 0.5], ["F", "24e", 0.2605, 0, 0]], "relaxed_in": "r²SCAN", "starting_structure": "a calculated one from the Materials Project"}, "values": {"unscreened_plasma_energy_of_free_electrons_eV": 2.03, "lowest_plasmon_eV": 1.33, "interband_onset_eV": null, "width_of_clear_window_above_plasmon_eV": 0.0, "reflectance_percent": {"450 nm": 36, "550 nm": 31, "633 nm": 9, "650 nm": 7}, "permittivity_at_633_nm": {"ε1": 3.3, "ε2": 0.5}, "dip_in_reflectance": {"wavelength_nm": 750, "reflectance_percent": 4}, "interband_ε2": {"0.5 eV": 7.6, "0.75 eV": 1.5, "1 eV": 1.1, "1.25 eV": 1.4, "1.5 eV": 1.0, "2 eV": 0.4, "3 eV": 1.2, "5 eV": 0.39}, "colour_CIELAB": {"L*": 59, "a*": -22, "b*": -13, "C*": 25}, "sunlight_absorbed_by_an_opaque_piece_percent": 71, "daylight_through_a_10_nm_film_percent": 63, "absorption_of_a_small_sphere_in_water_um2_per_um3": {"400 to 700 nm": 30, "700 to 1350 nm": 18}, "mean_interband_ε2_from_800_to_2500_nm": 2.0}, "ground_state": {"method": "r²SCAN", "program": "dft", "energy_above_hull_meV_per_atom": 13, "magnetic_order": "ferromagnetic"}, "notes_on_the_results": {"notes": ["With the transitions between bands, the lowest plasmon lies at 1.33 eV, where the mean ε₁ rises through zero and ε₂, with the free electrons' part, is 1.4.", "Up to 8 eV, the mean ε₂ of the transitions between bands has 5 peaks, of which the lowest in energy and the most prominent are 1.7 at 1.2 eV, 8.2 at 2.3 eV, 1.1 at 6.2 eV and 1.5 at 7.1 eV. It is already over 1 at 0.3 eV, the lowest energy that is looked at, so no onset is given. But it falls under 1 higher up. Counting only energies below 5 eV, it stays there longest from 3.04 eV, and that stretch ends at 6.01 eV. It is over 1 at the plasmon, so no clear window, in which it would stay under 1, opens there.", "Between 0.5 and 5 eV, a small sphere of it in water absorbs with its most prominent peak at 0.92 eV, where its cross-section for each volume is 80 μm² per μm³ and ε is −3.4 + 1.2i. The sphere's plasmon needs ε₁ near −3.5 and a small ε₂.", "The remaining notes are on the crystal's structure and ground state.", "The Pd ions lie on a symmetry axis and, by a rough count from the net moment, may have their d level partly filled. Uniform strains that split it led to no clearly lower state, but no run started from a Jahn–Teller distortion that alternates from ion to ion. So r²SCAN could have missed a gap that needs such a distortion, or an order of the orbitals or charges."]}, "run_times": {"this_property": ["r²SCAN single point with independent-particle optics (10 atoms, 8×8×8 k-mesh, 104 bands, k·p interpolation between the k-points, spin-polarised): 96 s on 4 vCPUs (Intel Xeon)."]}}